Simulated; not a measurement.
{"formula": "PdTcF6", "space_group": "R-3", "property": "band gap", "method": {"name": "HSE06, without phonons or spin–orbit coupling", "program": "dft", "known_error": "In our one test on a magnet of a 4d or 5d metal HSE06's gap was about 2 eV wider than the measured one, and in 44 magnetic insulators of 3d metals it missed by 0.7 eV on average."}, "notes": ["Excitations within a partly filled d shell can absorb light far below this gap.", "Coordinates of k are in the reciprocal axes of the conventional cell.", "The remaining notes are on the crystal's structure and ground state.", "r²SCAN can choose the wrong magnetic order, or give one to a crystal that really has none."], "structure": {"cell": {"a": 5.091, "c": 14.336}, "sites": [["Pd", "3a", 0, 0, 0], ["Tc", "3b", 0, 0, 0.5], ["F", "18f", -0.0226, 0.3356, 0.9118]], "relaxed_in": "r²SCAN", "starting_structure": "a calculated one from the Open Quantum Materials Database"}, "values": {"band_gap_eV": 3.38, "gap_type": "direct", "valence_top_at": "zone-boundary point k = (0, 0.5, 1)", "conduction_bottom_at": "zone-boundary point k = (0, 0.5, 1)", "least_direct_gap_eV": 3.38}, "ground_state": {"method": "r²SCAN", "program": "dft", "energy_above_hull_meV_per_atom": 0, "band_gap_eV": 1.68, "magnetic_order": "ferrimagnetic"}, "notes_on_the_results": {"notes": ["Both edges belong to the majority spin.", "The valence bands are as high at Γ, to within 0.01 eV."]}, "run_times": {"this_property": ["HSE06 single point (8 atoms, 4×4×4 k-mesh, spin-polarised): 9 s on 16 vCPUs (AMD EPYC)."]}}